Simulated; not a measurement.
{"formula": "Zn4P6N12Se", "space_group": "I-43m", "property": "Bader charges", "method": {"name": "r²SCAN, with Bader's analysis of the density", "program": "our DFT code", "known_error": "In our tests on over 100 crystals, our DFT code's and VASP's mean charges of an element differed by 0.01 e in the median, and by about 0.3 e at most, in perchlorates, where our DFT code's match a calculation with all the electrons."}, "notes": ["A Bader charge is not an oxidation state: in a salt it's usually smaller, and in an alloy it also counts how the atoms share the space.", "Our own script averages the atoms' charges, and gives any maximum of the density on a bond between two like atoms of a non-metal or metalloid to those atoms.", "The remaining notes are on the crystal's structure and ground state.", "The gap in r²SCAN is typically 20 to 30% too narrow, by our tests."], "values": {"mean_charges_e": {"Zn": 1.16, "P": 3.65, "N": -2.14, "Se": -0.86}, "mean_basin_volumes_Å3": {"Zn": 11.5, "P": 3.4, "N": 14.9, "Se": 32.8}}, "structure": {"cell": {"a": 8.225}, "sites": [["Zn", "8c", 0.1716, 0.1716, 0.1716], ["P", "12d", 0.25, 0.5, 0], ["N", "24g", 0.141, 0.141, 0.4128], ["Se", "2a", 0, 0, 0]], "relaxed_in": "r²SCAN", "starting_structure": "a calculated one from the Open Quantum Materials Database"}, "ground_state": {"method": "r²SCAN", "program": "our DFT code", "energy_above_hull_meV_per_atom": 0, "magnetic_order": "none"}, "run_times": {"this_property": ["Our DFT code, r²SCAN single point with Bader charges (23 atoms, 6×6×6 k-mesh): 29 s on 4 vCPUs (AMD EPYC)."]}}